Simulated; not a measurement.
{"formula": "Zn2P2O7", "space_group": "C2/m", "property": "point defect", "of": {"defect": "Co on Zn's site"}, "method": {"name": "r²SCAN supercell at one k-point, searched from several starting structures in PBEsol, corrected for its size, and set against HSE06's band edges", "program": "VASP 6.6.1, with our DFT code for the band edges and the permittivity, and pydefect 0.10.1 for the correction", "known_error": "Twenty-nine levels of Ti to Cu, nearly all in tetrahedral semiconductors, were 0.2 eV from measured ones on average, but both in gaps of over 3.5 eV were 0.8 too high; formation energies were 0.5 eV off for Schottky and Frenkel pairs, nearly all in halides, and a like calculation of neutral oxygen vacancies was 0.8 eV off."}, "notes": ["Charges from +3 to −1 were calculated, in a supercell of 88 atoms whose images lie 9.7 Å apart. There, at one k-point, VASP relaxed 24 defect structures with PBEsol, and then, with r²SCAN, the best at each charge that the defect held. A relaxation stops, often at its first step in the second functional, once it is predicted to gain under 4 meV more in the first or 8 meV in the second, and that gain is counted. One that runs out of steps may have up to 50 meV left. The size correction (after Kumagai and Oba) uses a static permittivity of 8 to 27 by axis.", "Only the nearest neighbours are listed, so longer bonds may be left out.", "The remaining notes are on the crystal's structure and ground state.", "A real form can lie above another if it is made at high pressure or temperature. DFT can also misrank two forms, as r²SCAN puts rutile above anatase, and hcp Co above bcc.", "The gap in r²SCAN is typically 20 to 30% too narrow, by our tests."], "caution": "Some of these results are doubtful; see the notes after them.", "values": {"stable_charges": null, "transition_levels": null, "formation_energy_with_fermi_level_at_valence_band_top_eV": null, "formation_energy_with_fermi_level_in_mid_gap_eV": null}, "structure": {"cell": {"a": 6.563, "b": 8.263, "c": 4.513, "beta": 104.86}, "sites": [["Zn", "4g", 0, 0.3094, 0], ["P", "4i", 0.2157, 0, 0.4071], ["O", "2c", 0, 0, 0.5], ["O", "4i", 0.382, 0, 0.7136], ["O", "8j", 0.2224, 0.153, 0.222]], "relaxed_in": "r²SCAN", "starting_structure": "a calculated one from the Materials Project"}, "ground_state": {"method": "r²SCAN", "program": "our DFT code", "energy_above_hull_meV_per_atom": 10, "magnetic_order": "none"}, "notes_on_the_results": {"notes": ["The band edges are HSE06's, by our DFT code, 5.9 eV apart. Aligned by the mean electrostatic potential, HSE06's valence-band top lies 0.95 eV below r²SCAN's, and its conduction-band bottom 0.44 eV above r²SCAN's, whose gap is 4.54 eV with the supercell's settings. Unless it is said below, a deep level stays put while those edges move, so its depth changes by that edge's shift.", "The defect's levels aren't settled, since at a charge of −1 a run didn't finish or didn't settle.", "The study goes on without counting those runs of the defect, so none of the numbers below is settled. As the Fermi level rises through the gap, the defect's charge goes from +2 to +1, then 0, then −1. (+2/+1) lies 0.12 eV above the valence-band top and 5.81 eV below the conduction-band bottom. (+1/0) lies 1.70 eV above the valence-band top and 4.23 eV below the conduction-band bottom. (0/−1) lies 5.07 eV above the valence-band top and 0.86 eV below the conduction-band bottom.", "At a charge of +1, with four unpaired electrons and 80% of the atoms' spin on one Co, it has 6 O at 1.85 to 2.49 Å, where Zn had 6 O at 2.01 to 2.31 Å. At a charge of 0, with three unpaired electrons and 93% of the atoms' spin on one Co, it has 6 O at 2.01 to 2.36 Å, where Zn had 6 O at 2.01 to 2.31 Å. At a charge of +2, with one unpaired electron and 36% of the atoms' spin on one Co, it has 6 O at 1.87 to 1.97 Å, where Zn had 6 O at 2.01 to 2.31 Å. At a charge of −1, with two unpaired electrons and 96% of the atoms' spin on one Co, it has 6 O at 2.08 to 2.53 Å, where Zn had 6 O at 2.01 to 2.31 Å.", "Formation energy, not settled: 0.09 eV with the Fermi level in mid-gap (−1.73 eV at the valence-band top and −0.78 eV at the conduction-band bottom), under the conditions of growth that favour the defect most, with chemical potentials, counted from the elements at 0 K, of −0.03 eV for Co and −1.02 eV for Zn, in equilibrium with solid ZnCoP₂O₇ from the Materials Project. Where the energy is below zero, the defect would form until it had moved the Fermi level.", "At a charge of +1 the defect can capture an electron from the conduction-band bottom, which frees 4.23 eV. Its luminescence isn't settled, since its levels aren't, so these numbers are only for information. The atoms then move, by 5.6 amu^½ Å in mass-weighted distance, and give 0.96 eV to phonons, so the emission peaks at 3.27 eV. Of that relaxation, 0.48 eV is the correction for the cell's size, mostly for the ions' polarisation beyond it. The motion and its forces are only those within the cell. By the forces that set off that motion, the phonons' mean energy is 105 meV, and so the Huang–Rhys factor is 9.2. That makes the band 0.75 eV wide at half its height in the cold, and 0.76 eV at 300 K. The two states' parabolas cross 2.8 eV up, which is the classical barrier to capture without light. Any error in HSE06's gap passes into these energies.", "At a charge of −1 at least one starting structure didn't settle, or rearranged the whole cell, and is left out. Where Co has a partly filled d or f shell, its levels are less sure, since r²SCAN misplaces such a shell. So near the valence-band top, and at so high a charge, (+2/+1) may not lie in the gap at all, given the error of the correction for the cell's size.", "The remaining notes are on the crystal's structure and ground state.", "The crystal lies 10 meV per atom above another structure of this formula, one from the Materials Project in space group Pbcm."]}, "run_times": {"this_property": ["Our DFT code, r²SCAN single point (11 atoms, 80 k-points): 6 s on 4 vCPUs (Intel Xeon).", "Our DFT code, HSE06 single point with band energies (11 atoms, 48 k-points, bands at 1 k-point): 12 s on 16 vCPUs (Intel Xeon).", "Our DFT code, r²SCAN single point with band energies (11 atoms, 192 k-points, bands at 4 k-points): 8 s on 4 vCPUs (Intel Xeon).", "Our DFT code, r²SCAN DFPT Γ-point phonons, permittivity and Born charges with their ground state (11 atoms, 80 k-points): 1.7 min on 16 vCPUs (Intel Xeon).", "pydefect, finite-size charge corrections, 27 runs: 2 to 3 s each on 4 vCPUs (Intel Xeon), summing to 57 s.", "Its runs, timed or not, include those on the perfect crystal, and any on an element, but not those behind its hull of competing phases."]}}